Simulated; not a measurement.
{"formula": "Nb2Ru3Zn", "space_group": "Cmmm", "property": "Mössbauer parameters", "of": {"nucleus": "99Ru"}, "method": {"name": "r²SCAN", "program": "dft", "known_error": "In our tests its isomer shifts missed 11 measured ones by 0.06 mm/s on average, of a range of 1.9."}, "notes": ["The parameters are for atoms at rest. Velocities are for the γ ray of 89.4 keV. The coupling is eQVzz, for the excited level's tabulated quadrupole moment Q of +231 mb (Stone, IAEA, INDC(NDS)-0833, 2021). A site's number counts its element's sites in the structure's order.", "The isomer shift is against Ru metal, from the density at the nucleus by a straight line that is fitted to the measured shifts of 11 sites. Four of those are complex ions, which we calculated in salts of our own choice. We haven't compared this nucleus's calculated couplings with measured ones.", "Where the asymmetry is near 1, the signs and Vzz's axis say little."], "structure": {"cell": {"a": 4.344, "b": 13.025, "c": 3.174}, "sites": [["Nb", "4i", 0, 0.341, 0], ["Ru", "2c", 0.5, 0, 0.5], ["Ru", "4j", 0, 0.1704, 0.5], ["Zn", "2a", 0, 0, 0]], "relaxed_in": "r²SCAN", "starting_structure": "a calculated one from the Alexandria database"}, "values": {"sites": {"Ru1": {"isomer_shift_mm_per_s": -0.25, "quadrupole_coupling_mm_per_s": -0.45, "Vzz_1e21_V_per_m2": -5.78, "asymmetry": 0.94, "Vzz_axis": "along a"}, "Ru2": {"isomer_shift_mm_per_s": -0.12, "quadrupole_coupling_mm_per_s": 0.31, "Vzz_1e21_V_per_m2": 3.97, "asymmetry": 0.82, "Vzz_axis": "along c"}}, "mean_isomer_shift_mm_per_s": -0.16}, "ground_state": {"method": "r²SCAN", "program": "dft", "energy_above_hull_meV_per_atom": 3, "magnetic_order": "none"}, "notes_on_the_results": {"notes": ["By Löwdin's projections, Ru1's d orbitals hold 7.54 electrons, and dxy + dx²−y² − (dxz + dyz)/2 − dz² is −0.15, with z along the axis of Vzz; Ru2's d orbitals hold 7.39 electrons, and dxy + dx²−y² − (dxz + dyz)/2 − dz² is +0.01, with z along the axis of Vzz. These counts move charge from anions to cations, so they compare only between sites with like neighbours, and to about 0.03 electron. A positive imbalance makes Vzz more positive, but uneven p orbitals, which aren't counted, often outweigh it."]}, "run_times": {"this_property": ["r²SCAN single point with electric field gradients (6 atoms, 4,500 k-points): 18 s on 16 vCPUs (AMD EPYC).", "r²SCAN single point with electric field gradients (6 atoms, 2,112 k-points): 35 s on 4 vCPUs (AMD EPYC).", "r²SCAN single point (6 atoms, 972 k-points): 23 s on 4 vCPUs (AMD EPYC).", "Together these used 8.7 vCPU-minutes."]}}